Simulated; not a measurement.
{"formula": "Ag2BeSnSe4", "space_group": "I-42m", "property": "lattice thermal conductivity", "of": {"temperature_K": 600}, "method": {"name": "the phonons' Boltzmann equation with three-phonon, four-phonon and isotope scattering, and wave-like tunnelling between branches, on forces from r²SCAN+rVV10", "program": "The DFT code, phono3py 4.13 and FourPhonon 1.3, with our own scripts for the force constants", "known_error": "In our tests near 300 K, some in PBEsol, crystals that were too anharmonic for this method or had imaginary modes came out at 0.3 to 4 times the measured value."}, "notes": ["The crystal is taken as perfectly ordered, and any mixing of its elements on one kind of site, as in a solid solution, would usually lower the conductivity, and greatly if their masses differ widely.", "Wavevectors q are in the reciprocal axes of the conventional cell.", "The values leave out spin–orbit coupling.", "The remaining notes are on the crystal's structure and ground state.", "The ground state's two gaps alone don't show whether spin–orbit coupling has inverted the bands.", "r²SCAN+rVV10 puts Cu's and Ag's filled d levels too high, so such a compound's gap is typically 0.6 to 1.1 eV too narrow, and can close."], "caution": "Some of these results are doubtful; see the notes after them.", "structure": {"cell": {"a": 5.52, "c": 12.643}, "sites": [["Ag", "4d", 0, 0.5, 0.25], ["Be", "2a", 0, 0, 0], ["Sn", "2b", 0, 0, 0.5], ["Se", "8i", 0.2254, 0.2254, 0.1116]], "relaxed_in": "r²SCAN+rVV10", "starting_structure": "a calculated one, made by putting other elements into a structure from the Materials Project or the Crystallography Open Database and relaxing it with the learned potential PET-OMat"}, "values": {"conductivity_W_per_m_K": null}, "ground_state": {"method": "r²SCAN+rVV10", "program": "dft", "energy_above_hull_meV_per_atom": 54, "magnetic_order": "none"}, "notes_on_the_results": {"notes": ["The conductivity isn't settled, since in displacements as large as thermal motion's at 600 K the cubic forces are 30.5% of the harmonic ones, and we trust force constants of the lattice at rest only up to 30%. The fitted force constants give no imaginary phonon.", "Its phonons' widths are on average 14.5% of their frequencies, where we trust this perturbation theory only up to 8%. Without four-phonon scattering, whose calculated rates are unsure once they are so high, the mean width would be 8.8%. The solution itself came to 0.49 W/(m K), as a mean over directions. That and the figures below may be far off, and count as no values. In our tests, crystals that were too anharmonic mostly came out at 0.4 to 0.9 times their measured conductivities, but CuI at 4 times. The force constants were fitted to the forces in 140 randomly displaced supercells, without the long-range forces of Born charges, for which the crystal's gap in r²SCAN+rVV10 is too narrow.", "By direction, the solution came to 0.54 W/(m K) in the plane of a and b, and 0.38 along c.", "The heat capacity is 1.69 MJ/(m³ K). In displacements as large as classical thermal motion's, the cubic forces are 31% of the harmonic ones. The strongest bonds set that figure, which says little of a loosely held atom. Over all the modes, most of which carry little heat, the phonons' widths are on average 14.5% of their frequencies, and would be 8.8% without four-phonon scattering. Four-phonon collisions make 45% of the scattering of those that carry the heat.", "Half of the heat is carried by phonons below 43 cm⁻¹, and nine tenths below 83, in a spectrum that reaches 501 and whose widest gap runs from 233 to 409. Half is carried by free paths of over 2.4 nm, in modes that hold 2.1% of the heat capacity. Half is carried by phonons that are faster than 1.5 km/s, and half by those that live longer than 1.2 ps. These medians follow whichever modes still carry the heat, so more scattering can raise them.", "By frequency, in steps of 20 cm⁻¹ from zero, the shares of the heat are 23, 25, 14, 27, 4, 0, 0, 2 and 1%, with 4% above 180. By branch, counted from the lowest at each wavevector, the first 6 carry 12, 19, 18, 2, 5 and 3%, and the other 18 together 40%.", "These are the 8 modes with the largest shares of the heat on this mesh of 1,210 wavevectors, each with its number of equivalent wavevectors, its frequency, speed and lifetime, and their joint share: branch 3 at q = (1/11, 0, 0), ×4, 19 cm⁻¹, 3.2 km/s, 8.0 ps, 3.8%; branch 2 at q = (1/11, 0, 0), ×4, 12 cm⁻¹, 2.1 km/s, 15 ps, 3.0%; branch 3 at q = (0, 0, 1/5), ×2, 21 cm⁻¹, 3.9 km/s, 8.8 ps, 2.9%; branch 3 at q = (1/11, 0, 1/5), ×8, 27 cm⁻¹, 3.1 km/s, 3.0 ps, 2.2%; branch 1 at q = (1/11, 0, 0), ×4, 9 cm⁻¹, 1.5 km/s, 22 ps, 2.2%; branch 1 at q = (1/11, 0, 1/5), ×8, 11 cm⁻¹, 1.3 km/s, 14 ps, 1.9%; branch 2 at q = (1/11, 0, 1/5), ×8, 14 cm⁻¹, 1.6 km/s, 8.1 ps, 1.7%; branch 1 at q = (1/11, 1/11, 0), ×4, 9 cm⁻¹, 1.1 km/s, 33 ps, 1.6%. The modes nearest Γ also stand for the longer waves that the mesh misses, so their shares, and those of the lowest frequencies, depend on the mesh. The four-phonon rates are sampled at random, so the lifetime and share of a mode that is scattered mostly that way can be far off.", "It would be 61% higher without four-phonon scattering, the same with one isotope of each element, and the same by relaxation times. Tunnelling between modes gives 40% of it, or 0.20 W/(m K), which is left out of the shares of the heat above. Our own correction for the longest sound waves, which phono3py's mesh samples poorly, gives 6% of the conductivity. In grains of 100 nm, whose walls scatter every phonon, it is 0.47 W/(m K), or 96% as much. Of the heat in those grains, tunnelling aside, half is carried below 47 cm⁻¹ and nine tenths below 90, and the lowest three branches carry 45%. With the bulk crystal's tunnelling, the conductivity within such a grain is 0.52 W/(m K) along a, 0.52 along b and 0.36 along c. Tunnelling isn't calculated again for the mean values without four-phonon scattering, with one isotope of each element and in grains, but is held at 0.20 W/(m K).", "By the fitted force constants, the lowest optical mode at Γ is 39 cm⁻¹, moving the atoms mostly perpendicular to c, with 42% of its kinetic energy on Ag, 31% on Se and 26% on Sn; and the lowest mode of the waves that double the cell, at q = (1/2, 1/2, 0), is 20 cm⁻¹, moving the atoms mostly perpendicular to c, with 72% of its kinetic energy on Ag and 28% on Se. Under 40 cm⁻¹ the fit can be off by tens of cm⁻¹, and can hide a weak instability.", "At 600 K its phonons are strongly damped. Heat then also shifts their frequencies, which is left out, and can change the value by a third or more.", "A separate calculation of its harmonic spectrum, by frozen waves, found no imaginary mode at its own wavevectors."]}, "run_times": {"this_property": ["Drawing of randomly displaced supercells: 1 s on 4 vCPUs (Intel Xeon).", "r²SCAN+rVV10 single point, 80 runs: from 34 s (24 atoms, 45 k-points) to 6.4 min (40 atoms, 24 k-points) on 4 vCPUs, summing to 2.5 h.", "r²SCAN+rVV10 single point, 51 runs: from 14 s (24 atoms, 32 k-points) to 1.9 min (32 atoms, 36 k-points) on 16 vCPUs, summing to 29 min.", "r²SCAN+rVV10 single point, 13 runs: from 3 s (32 atoms, 30 k-points) to 4 s (40 atoms, 32 k-points) on one H100 GPU, summing to 47 s.", "phono3py and FourPhonon, phonon Boltzmann transport with three-phonon scattering and randomly sampled four-phonon processes, after a fit of force constants to given forces (8 atoms, 1,210 three-phonon q-points): 3.5 min on 16 vCPUs (AMD EPYC).", "Together these used 19 vCPU-hours and 47 s of an H100."]}}